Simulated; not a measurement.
{"formula": "CaAl2O4", "space_group": "P6_3", "property": "vacancy", "of": {"defect": "Al vacancy", "site": ["Al", "6c", 0.0207, 0.3392, 0.705], "charge": 0}, "method": {"name": "r²SCAN supercell, relaxed in a fixed cell", "program": "dft", "known_error": "In 25 pure metals the vacancy's energy was 0.3 eV from the measured one on average and up to 1.1 eV off, and five vacancies other than O's in compounds with a gap were 0.2 to 1.1 eV too low; no alloy or metallic compound was checked, and of magnetic compounds only two oxides, whose O vacancies were 0.3 and 0.9 eV too high."}, "notes": ["It is in a supercell of 126 atoms that repeats every 11.9 Å.", "In the compound the chemical potential of Al is at most its element's, and wherever it is lower, the vacancy costs less by as much.", "Only the neutral defect was calculated, though in a crystal with a gap a charged one may cost less.", "An element's sites are numbered in the order in which the structure lists them.", "The remaining notes are on the crystal's structure and ground state.", "A real form can lie above another if it is made at high pressure or temperature. DFT can also misrank two forms, as r²SCAN puts rutile above anatase, and hcp Co above bcc.", "The gap in r²SCAN is typically 20 to 30% too narrow, by our tests."], "caution": "Some of these results are doubtful; see the notes after them.", "structure": {"cell": {"a": 8.745, "c": 8.094}, "sites": [["Ca", "2a", 0, 0, 0], ["Ca", "2b", "1/3", "2/3", 0.0031], ["Ca", "2b", "1/3", "2/3", 0.5708], ["Al", "6c", 0.0207, 0.3392, 0.705], ["Al", "6c", 0.0278, 0.3419, 0.3118], ["O", "6c", 0.0984, 0.553, 0.787], ["O", "6c", 0.111, 0.2244, 0.8033], ["O", "6c", 0.1216, 0.3837, 0.5092], ["O", "6c", 0.2081, 0.7909, 0.1768]], "relaxed_in": "r²SCAN", "starting_structure": "a calculated one from the Materials Project"}, "values": {"formation_energy_with_its_atom_put_in_its_element_eV": 12.03, "the_same_with_no_atom_moved_eV": 13.66, "element_as": "fcc Al (space group Fm-3m)", "change_of_net_moment_muB": 1.0}, "ground_state": {"method": "r²SCAN", "program": "dft", "energy_above_hull_meV_per_atom": 20, "magnetic_order": "none"}, "notes_on_the_results": {"notes": ["Of the sites that DFT relaxed, the cheapest is Al1.", "Relaxing moves the nearest atoms: 4 O by between 0.18 Å inwards and 0.32 Å outwards. That counts only the distance from the site, and the whole move is up to 1.17 Å. The distances that shorten by 0.4 Å or more, to under 3.6 Å, are 2 Ca–O from 2.98 to 2.44 Å, 1 Ca–O from 2.99 to 2.58 Å, 1 O–O from 2.74 to 1.49 Å, 1 Ca–O from 3.47 to 3.02 Å, 1 Ca–O from 3.84 to 3.15 Å, 1 Al–O from 3.35 to 2.69 Å and 6 more, which may include new bonds. One further O atom moves by 0.7 Å.", "The crystal's gap in r²SCAN is 4.97 eV, and the vacancy leaves 6.0 electrons in it, about 0.5 eV above the valence band (from 0.4 to 0.8 eV in this cell), and 1.0 empty states in it, about 1.4 eV above the valence band.", "Many real oxides, nitrides and halides trap a hole on one or two anions beside a cation's vacancy, and a functional without exact exchange tends to spread it. So such a vacancy's empty levels may lie much deeper in the gap, and nothing here shows that it is a shallow acceptor.", "A learned potential (PET-OMat) gave DFT its first guesses. It also pushed the atoms around this vacancy to look for other minima, and the lowest that it reached in that way led DFT to the same energy as another starting structure. From the undistorted crystal, DFT reached the same energy. Eight further starting structures for DFT had a new bond between two of the vacancy's anions. Those gave no clearly lower form. Also relaxed: Al2 from its first guess, 0.14 eV higher (its largest move is O's 1.63 Å, its shortest new contact is O–O at 1.49 Å and its highest filled level lies about 0.7 eV above the valence band); Al1 from a starting structure with bonded anions, 0.23 eV higher (its largest move is O's 1.77 Å, its shortest new contact is O–O at 1.45 Å and its highest filled level lies about 0.9 eV above the valence band); Al2 from a starting structure with bonded anions, 0.31 eV higher (its largest move is O's 1.62 Å, its shortest new contact is O–O at 1.48 Å and its highest filled level lies about 0.7 eV above the valence band); Al2 from a pushed guess, 0.44 eV higher; Al1 from a starting structure with bonded anions, 0.60 eV higher; Al2 from a starting structure with bonded anions, 1.15 eV higher.", "The remaining notes are on the crystal's structure and ground state.", "The crystal lies 20 meV per atom above another structure of this formula, one from the Materials Project in space group P2_1/m."]}, "run_times": {"this_property": ["The learned potential PET-OMat, relaxations of a supercell with a vacancy (125 atoms, 2 defect positions): 2.8 min on 16 vCPUs (Intel Xeon).", "r²SCAN relaxation in a fixed cell, 29 runs (4 k-points): from 43 s (125 atoms, 9 steps) to 6.8 min (125 atoms, spin-polarised, 21 steps) on 16 vCPUs (AMD EPYC), summing to 60 min.", "r²SCAN single point, 33 runs: from 21 s (42 atoms, 81 k-points) to 8.0 min (125 atoms, 3×3×3 k-mesh, spin-polarised) on 16 vCPUs (AMD EPYC), summing to 42 min.", "r²SCAN single point (42 atoms, 12 k-points): 23 s on 4 vCPUs (AMD EPYC).", "Together these used 28 vCPU-hours.", "Its runs, timed or not, include those on the perfect crystal, but not any shared ones behind its element's energy."]}}